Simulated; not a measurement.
{"formula": "La8CoRuPt2", "space_group": "P2/m", "property": "Mössbauer parameters", "of": {"nucleus": "99Ru"}, "method": {"name": "r²SCAN", "program": "dft", "known_error": "In our tests its isomer shifts missed 11 measured ones by 0.06 mm/s on average, of a range of 1.9."}, "notes": ["The parameters are for atoms at rest. Velocities are for the γ ray of 89.4 keV. The coupling is eQVzz, for the excited level's tabulated quadrupole moment Q of +231 mb (Stone, IAEA, INDC(NDS)-0833, 2021).", "The isomer shift is against Ru metal, from the density at the nucleus by a straight line that is fitted to the measured shifts of 11 sites. Four of those are complex ions, which we calculated in salts of our own choice. We haven't compared this nucleus's calculated couplings with measured ones.", "Spin–orbit coupling is left out, which can move the gradients at and beside Pt. In our tests it moved some heavy elements' by next to nothing, and Bi's in Bi₂Se₃ by over half.", "The remaining notes are on the crystal's structure and ground state.", "r²SCAN puts the magnetic metals Cr, Fe and Co too low in energy beside many of their compounds, so one that has been made can seem unstable, most of all where that element is among its competing phases."], "values": {"sites": {"Ru": {"isomer_shift_mm_per_s": 0.4, "quadrupole_coupling_mm_per_s": 0.59, "Vzz_1e21_V_per_m2": 7.66, "asymmetry": 0.49, "Vzz_axis": "along b"}}}, "structure": {"cell": {"a": 6.58, "b": 8.572, "c": 6.935, "beta": 91.39}, "sites": [["La", "2m", 0.3605, 0, 0.2512], ["La", "2n", 0.3616, 0.5, 0.2518], ["La", "4o", 0.1387, 0.2444, 0.7824], ["Co", "1a", 0, 0, 0], ["Ru", "1b", 0, 0.5, 0], ["Pt", "2l", 0.5, 0.2495, 0.5]], "relaxed_in": "r²SCAN", "starting_structure": "a calculated one from the Alexandria database"}, "ground_state": {"method": "r²SCAN", "program": "dft", "energy_above_hull_meV_per_atom": 80, "magnetic_order": "none"}, "notes_on_the_results": {"notes": ["By Löwdin's projections, Ru's d orbitals hold 7.55 electrons, and dxy + dx²−y² − (dxz + dyz)/2 − dz² is 0.00, with z along the axis of Vzz. These counts move charge from anions to cations, so they compare only between sites with like neighbours, and to about 0.03 electron. A positive imbalance makes Vzz more positive, but uneven p orbitals, which aren't counted, often outweigh it."]}, "run_times": {"this_property": ["r²SCAN single point with electric field gradients, 2 runs (12 atoms): 23 s (224 k-points) and 49 s (480 k-points) on 16 vCPUs.", "r²SCAN single point (12 atoms, 224 k-points): 35 s on 16 vCPUs (AMD EPYC).", "Together these used 29 vCPU-minutes."]}}